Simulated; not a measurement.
{"formula": "ZnCr2Se4", "space_group": "Fd-3m", "property": "surface energy and band edges", "of": {"face": "(1 0 0)", "terminations": ["Zn, with 2 Se at 1.22 Å beneath it as cut", "2 Se, with 2 Cr at 0.10 Å beneath it as cut"]}, "method": {"name": "r²SCAN on a slab", "program": "dft"}, "notes": ["Those differ slightly, which adds to the error of any difference between the runs, and can by itself fail a check.", "The cut breaks 7.2 Cr–Se (2.54 Å) and 3.6 Zn–Se (2.45 Å) bonds per nm², for the two new faces together.", "The slab's two sides differ, so its energy and stress are their means, and any pair of numbers is in the order of the terminations.", "The slab is bare and stoichiometric. A learned potential (PET-OMat) chose its cut.", "The remaining notes are on the crystal's structure and ground state.", "r²SCAN can choose the wrong magnetic order, or give one to a crystal that really has none."], "caution": "Some of these results are doubtful; see the notes after them.", "structure": {"origin_choice": 2, "cell": {"a": 10.536}, "sites": [["Zn", "8a", 0.125, 0.125, 0.125], ["Cr", "16d", 0.5, 0.5, 0.5], ["Se", "32e", 0.2594, 0.2594, 0.2594]], "relaxed_in": "r²SCAN", "starting_structure": "a calculated one from the Materials Project", "slab": {"atoms": 42, "thickness_A": 15.8, "surface_cell": {"a": 7.45, "b": 7.45, "gamma": 90.0}}}, "values": {"mean_surface_energy_J_per_m2": null, "ionisation_energy_eV": null, "electron_affinity_eV": null}, "ground_state": {"method": "r²SCAN", "program": "dft", "energy_above_hull_meV_per_atom": 0, "magnetic_order": "ferromagnetic"}, "notes_on_the_results": {"notes": ["As cut, the slab has an electric field inside, from a polar cut or from charge that passes between its sides, and it wasn't relaxed. Another termination of this face needn't have one. Such a field tilts a slab's levels, and makes its energy depend on its thickness. So its figures are unreliable, and none is given as a value.", "The remaining notes are on the crystal's structure and ground state.", "The gap depends on the magnetic order: on the k-points of the final runs in r²SCAN, an order with opposed spins at +9.0 meV per Cr has a gap about 0.4 eV wider than the given order's.", "Without a U, the gap in r²SCAN of a compound with moments on an open d shell can be several times too narrow."], "on_the_method": {"known_error": "None applies, since it gives no value."}}, "run_times": {"this_property": ["The learned potential PET-OMat, first guess at the structure, which DFT may not use (14 atoms): 10 s on 4 vCPUs (AMD EPYC).", "The learned potential PET-OMat, screening and relaxations of candidate slabs, 4 runs: from 62 s (at most 96 atoms, 1 face) to 3.3 min (at most 96 atoms, 7 faces) on 16 vCPUs, summing to 7.3 min.", "r²SCAN single point, 24 runs (spin-polarised): from 34 s (28 atoms, 56 k-points) to 11 min (70 atoms, 48 k-points, cell with vacuum) on 16 vCPUs (AMD EPYC), summing to 84 min.", "r²SCAN single point, 3 runs (14 atoms, spin-polarised): from 58 s (96 k-points) to 90 s (120 k-points) on 4 vCPUs (AMD EPYC), summing to 3.5 min.", "r²SCAN single point (84 atoms, 32 k-points, spin-polarised, cell with vacuum): 9.4 min on 32 vCPUs (AMD EPYC).", "r²SCAN relaxation in a fixed cell, 8 runs (spin-polarised, cell with vacuum): from 1.8 min (56 atoms, 15 k-points, 2 steps) to 7.1 min (70 atoms, 20 k-points, 5 steps) on 16 vCPUs (AMD EPYC), summing to 30 min.", "r²SCAN single point with band energies (84 atoms, 8 k-points, bands at 14 k-points, spin-polarised, cell with vacuum): 10 min on 16 vCPUs (AMD EPYC).", "r²SCAN single point with band energies, 2 runs (14 atoms, bands at 1 k-point, spin-polarised): 14 s (3×3×3 k-mesh) and 20 s (4×4×4 k-mesh) on 4 vCPUs (AMD EPYC).", "HSE06 single point with band energies (14 atoms, 3×3×3 k-mesh, bands at 4 k-points, spin-polarised): 37 s on 16 vCPUs (AMD EPYC).", "PBEsol+U single point, 6 runs (14 atoms, 2×2×2 k-mesh, spin-polarised): 7 to 12 s each on 4 vCPUs (AMD EPYC), summing to 57 s.", "PBEsol+U search for the lowest filling of the orbitals (14 atoms, 2×2×2 k-mesh, spin-polarised, light settings): 6 s on 4 vCPUs (AMD EPYC).", "HSE06 single point with band energies (14 atoms, 3×3×3 k-mesh, bands at 4 k-points, spin-polarised): 2.4 min on 16 vCPUs (AMD EPYC).", "HSE06 single point, out of memory (56 atoms, 6 k-points, spin-polarised, cell with vacuum): 41 s on 32 vCPUs (AMD EPYC).", "HSE06 single point, unfinished (56 atoms, 6 k-points, spin-polarised, cell with vacuum): 5.0 h on 32 vCPUs (AMD EPYC).", "HSE06 single point (42 atoms, 6 k-points, spin-polarised, cell with vacuum): 76 min on 32 vCPUs (AMD EPYC).", "Together these used 242 vCPU-hours.", "These runs were for 6 cuts of its faces together."]}}